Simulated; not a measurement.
{"formula": "Ti4BN2", "space_group": "Cmcm", "property": "dilute substitutional solute", "of": {"solute": "Al"}, "method": {"name": "r²SCAN supercell, relaxed in a fixed cell and corrected for its strain", "program": "dft", "known_error": "In pure non-magnetic metals, plain r²SCAN missed 22 measured heats of solution by 0.13 eV on average and up to 0.5, 32 changes of volume by 0.6 Å³ and up to 3.8, with transition metals' the worst, and 18 bindings with a vacancy by 0.07 eV and up to 0.2, and all three heats at saturation were 0.3 to 0.7 eV too high; no compound was checked."}, "notes": ["One atom of Al took the place of one of B or Ti or N in a supercell of 98 atoms that repeats every 9.9 Å, and the atoms were relaxed in the fixed cell. Each of five unlike sites was calculated.", "An element's sites are numbered in the order in which the structure lists them."], "structure": {"cell": {"a": 3.047, "b": 9.879, "c": 10.212}, "sites": [["Ti", "4a", 0, 0, 0], ["Ti", "4c", 0, 0.4421, 0.25], ["Ti", "8f", 0, 0.2697, 0.6158], ["B", "4c", 0, 0.1064, 0.25], ["N", "8f", 0, 0.3642, 0.0632]], "relaxed_in": "r²SCAN", "starting_structure": "a calculated one from the Alexandria database"}, "values": {"replaces": "B", "heat_of_solution_from_its_element_eV": 0.5, "chemical_potential_of_the_replaced_atom_for_that_heat_from_its_element_eV": -1.49, "heat_of_solution_at_saturation_eV": 1.28, "change_of_volume_Å3_per_solute_atom": 10.1}, "ground_state": {"method": "r²SCAN", "program": "dft", "energy_above_hull_meV_per_atom": 26, "magnetic_order": "none"}, "notes_on_the_results": {"notes": ["Its heat of solution on B is 0.50 eV, counted from fcc Al (space group Fm-3m). By these energies the host lies above a mixture of other phases, and so can't grow in equilibrium. The conditions that those would set stand in for its growth, with a chemical potential, counted from the element at 0 K, of −1.49 eV for B. The heat would be 1.36 eV on Ti2, 1.49 eV on Ti3, 2.00 eV on Ti1 and 4.30 eV on N. At saturation the heat on B is 1.28 eV, with chemical potentials, counted from the elements at 0 K, of −0.78 eV for Al and −1.49 eV for B, in equilibrium with solid TiB₂ from the Materials Project, solid Ti₆N₅ from Alexandria, solid Ti₂N from the Materials Project and solid Ti₂AlN from the Materials Project. That heat depends on how stable solid Ti₆N₅ really is, for which only a predicted structure was used. The higher the heat at saturation, the less dissolves. The host lies 26 meV per atom above its competing phases of other formulas, and is taken as level with them for the chemical potentials, which is a convention: setting them by the host and some of those phases could move a heat by many times that much.", "With the Al on B, relaxing moves the nearest atoms: 6 Ti by 0.15 Å outwards on average. The Al stays on the site, and as nearest neighbours has 8 Ti at 2.43 to 2.78 Å. By the cell's stress and the host's bulk modulus, each atom of Al would swell the crystal by 10.1 Å³, or 92% of a mean atom's volume. For the fixed cell's strain, 0.04 eV has been taken off its energy there. For a large misfit, larger cells changed the heats by up to 0.2 eV in our three tests, and may change them by more. This state has no moments, and no run started with one on the solute.", "On Ti2 the Al would change the volume by −1.7 Å³, and has 2 N at 2.07 Å and 2 B at 2.22 Å. On Ti3 it would change the volume by −1.7 Å³, and has 3 N at 2.01 to 2.10 Å and 2 B at 2.37 Å. On Ti1 it would change the volume by −1.6 Å³, and has 4 N at 2.06 Å. On N it would change the volume by +14.7 Å³, ends 0.79 Å off the site, and has 6 Ti at 2.29 to 2.69 Å and 1 B at 2.32 Å.", "No site between the atoms was calculated. Each cell was relaxed again after the Al had been pushed 0.3 Å off its place, so that no symmetry could hold it. That gained no more than 0.02 eV. A lower form may still have been missed. Zero-point motion and the entropy of vibrations are left out."]}, "run_times": {"this_property": ["Choice of a supercell: 2 s on 16 vCPUs (AMD EPYC).", "r²SCAN single point (14 atoms, 1,008 k-points): 2.2 min on 4 vCPUs (Intel Xeon 6975P-C).", "r²SCAN single point, 11 runs: from 39 s (14 atoms, 1,008 k-points) to 5.3 min (98 atoms, 144 k-points) on 16 vCPUs, summing to 30 min.", "r²SCAN single point (14 atoms, 1,008 k-points): 4 s on one H100 GPU.", "r²SCAN relaxation in a fixed cell, 15 runs (98 atoms, 3×3×3 k-mesh): from 44 s (4 steps) to 5.0 min (9 steps) on 16 vCPUs, summing to 34 min.", "Together these used 17 vCPU-hours and 4 s of an H100.", "Its runs, timed or not, include those on the perfect crystal, but not any shared ones behind its elements' energies and its competing phases."]}}